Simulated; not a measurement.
{"material": "amorphous Si₇₃Ba₂₁Y₆ oxynitride with 60% N", "nominal_atomic_percent": {"Ba": 8.92, "N": 34.51, "O": 23.01, "Si": 31.01, "Y": 2.55}, "how_its_cells_were_made": "The learned potential PET-MAD-S 1.6 cooled 6 melts of about 100 atoms (starting temperature 3900 to 4300 K) at 85 to 94 K/ps, with its pressure corrected to DFT's, to 45% of their starting temperature, and then to 300 K in a few ps. VASP, in r²SCAN+rVV10 without spin, then relaxed each glass's atoms and volume at 0 K. Springs kept the hot anions from pairing. So fast a quench leaves more disorder than a real glass has, and the composition may really crystallise or unmix.", "cell": "Number 5 of 6. One cell's values scatter about the glass's.", "atoms_in_the_cell": {"Ba": 9, "N": 35, "O": 23, "Si": 31, "Y": 3}, "structure": {"method": "A learned potential's quench, last relaxed in r²SCAN+rVV10 by our DFT code.", "cubic_cell_side_angstrom": 11.057, "positions_angstrom": {"Ba": [[8.87, 5.27, 3.66], [2.41, 3.18, 1.13], [3.28, 7.58, 4.35], [4.89, 5.04, 7.01], [8.62, 10.4, 7.95], [7.98, 1.52, 4.69], [2.29, 6.53, 9.22], [10.92, 2.91, 9.12], [5.29, 9.47, 8.7]], "N": [[4.73, 5.14, 3.85], [4.47, 10.59, 2.14], [9.77, 10.46, 5.6], [1.53, 0.31, 6.18], [8.75, 5.49, 8.49], [1.12, 3.16, 6.67], [4.28, 0.6, 4.75], [9.16, 5.09, 0.19], [6.01, 0.1, 6.48], [4.8, 2.43, 2.84], [3.67, 1.86, 7.15], [2.27, 9.97, 0.2], [5.1, 4.49, 1.09], [2.12, 5.88, 6.25], [9.31, 3.76, 6.15], [6.71, 6.46, 10.67], [9.01, 7.69, 9.65], [5.97, 7.25, 2.28], [7.16, 9.97, 2.64], [0.22, 0.74, 1.07], [7.27, 1.1, 9.29], [10.71, 1.74, 4.83], [8.64, 10.45, 0.26], [7.51, 3.5, 2.07], [10.9, 8.92, 0.15], [10.77, 3.45, 1.62], [1.18, 8.58, 5.92], [2.95, 3.21, 4.94], [6.94, 3.83, 10.33], [2.48, 9.35, 8.38], [7.7, 7.75, 4.53], [6.42, 1.12, 0.95], [5.96, 9.24, 0.18], [2.42, 0.83, 2.58], [8.96, 2.19, 0.07]], "O": [[0.04, 6.91, 7.83], [3.55, 0.54, 9.53], [3.71, 9.51, 6.15], [9.18, 0.96, 2.46], [4.56, 5.4, 9.52], [8.3, 7.95, 1.03], [0.46, 4.33, 4.57], [3.32, 6.49, 1.85], [10.62, 6.61, 5.28], [0.78, 0.05, 9.62], [9.93, 9.58, 2.74], [1.93, 9.25, 2.67], [10.24, 1.16, 7.55], [5.55, 2.88, 5.4], [5.99, 7.64, 6.88], [5.06, 2.68, 9.09], [5.42, 9.08, 4.4], [10.8, 6.24, 2.14], [0.89, 5.48, 0.02], [7.4, 5.57, 6.17], [2.44, 2.93, 9.48], [7.1, 3.44, 7.69], [8.71, 7.77, 6.93]], "Si": [[7.79, 0.91, 10.88], [10.7, 5.03, 1.0], [6.62, 8.46, 3.43], [2.8, 10.37, 1.78], [1.79, 4.37, 5.55], [8.73, 10.43, 2.04], [10.11, 1.92, 1.31], [9.5, 7.0, 8.16], [10.77, 3.22, 5.58], [4.79, 5.8, 2.27], [0.52, 10.48, 0.1], [4.98, 1.45, 6.09], [10.8, 0.59, 6.15], [3.6, 2.04, 8.85], [2.27, 1.94, 6.15], [8.18, 3.68, 0.51], [5.96, 10.49, 1.35], [8.31, 6.09, 10.12], [6.68, 2.64, 9.1], [8.25, 4.5, 7.14], [7.32, 7.25, 6.1], [6.63, 7.79, 0.73], [6.01, 2.84, 1.68], [0.77, 6.98, 6.26], [4.49, 3.52, 4.18], [2.13, 9.73, 6.73], [2.33, 10.49, 9.58], [4.02, 0.9, 3.11], [4.97, 10.25, 5.43], [5.68, 5.04, 10.62], [9.24, 8.77, 11.01]], "Y": [[0.41, 0.18, 3.38], [9.87, 8.57, 4.73], [1.25, 7.55, 1.36]]}}, "density": {"method": "The volume that VASP's r²SCAN+rVV10 gave after the learned potential's quench.", "known_error": "It was 4% from the measured density (root mean square) in 45 oxide glasses and dense films.", "g_per_cm3": 3.97}, "thermal_conductivity": {"method": "Calculated by the harmonic theory of Allen and Feldman, in r²SCAN+rVV10 without spin, by our plane-wave PAW DFT code. That relaxed the cell's atoms again at its volume, to 0.003 eV/Å, and found its force constants by perturbation theory, at 500 eV and Γ. They were interpolated to 4×4×4 wavevectors, with the long-ranged forces of the Born charges. A mode's diffusivity sums its couplings to the others by the heat flux, and we gave that sum's delta function a Gaussian's standard deviation of 1.5 meV, which is four spacings of the lower half of the modes. The modes have Bose–Einstein statistics, and the structure is frozen at every temperature. Anharmonicity, the long free paths of sound waves, any electrons' heat and a film's interfaces are left out.", "known_error": "It usually reads low, and it failed its check on films. For about 55 bulk oxide glasses at room temperature, it gave a median 0.8 of the measured value, and 0.65 to 1.1 for eight in ten. About a quarter of those were measured as diffusivities, which we multiplied by our own heat capacities. For 19 oxide and nitride films the median was 0.8 too, but that range was 0.5 to 1.6, and it predicted the changes between one laboratory's films no better than assuming none. In–Zn and In–Ga–Zn oxides read 0.45 to 0.75, and no oxide of Hf or Zr could be checked. Other temperatures are nearly unchecked, and the cold values can be much lower still, as Si₃N₄'s was at 100 K.", "at_300_k_w_per_m_k": 0.806, "along_x_y_and_z_at_300_k_w_per_m_k": [0.76, 0.918, 0.739], "by_temperature_w_per_m_k": {"100 K": 0.342, "150 K": 0.511, "200 K": 0.639, "250 K": 0.734, "300 K": 0.806, "400 K": 0.903, "500 K": 0.961, "600 K": 0.999}}, "dielectric_response": {"method": "Perturbation theory in r²SCAN+rVV10 by our DFT code, on a shifted 2×2×2 mesh, with the ions' part from the harmonic modes at Γ. One soft mode can dominate that part in a cell.", "known_error": "These weren't themselves checked against measurements. In 356 oxide cells both constants were a median 2% above those of a method in VASP, whose static constant erred by about 25% against measured oxides. That one was 1.6 to 1.8 times too high for five of nine films with much La or Zr, and only 0.4 to 0.6 of the four highest measured constants, those of Nb₂O₅, SrTa₂O₆, LaLuO₃ and a bismuth borate.", "electronic_dielectric_constant": 3.73, "static_dielectric_constant": 11.4, "mean_born_charges_e": {"Ba": 2.76, "N": -2.44, "O": -2.08, "Si": 3.15, "Y": 3.61}}, "run_times": ["r²SCAN+rVV10 relaxation, perturbation theory with a field and Allen–Feldman sums in our DFT code (101 atoms): 376 s on 16 vCPUs (AMD EPYC)."]}